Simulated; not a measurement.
{"formula": "TmNi2B2C", "space_group": "I4/mmm", "property": "sound speeds, the Debye temperature, and rough estimates of the thermal conductivity", "method": {"name": "Christoffel's equation for sound, starting from the crystal as relaxed in revTPSS", "program": "VASP 6.6.1", "run_in": "revTPSS", "by_quantity": ["Debye temperature, longitudinal speed of sound, transverse speed of sound: revTPSS, from the elastic constants"], "in_general": "The elastic constants, from strained cells in the ground state's own method, give the speeds and the Debye temperature. Cahill's model gives the conductivity of a glass, and Slack's formula a rough one for the crystal, with no scattering calculated and the anharmonicity guessed from Poisson's ratio. In our test on 51 measured crystals, with r²SCAN's elastic constants, Slack's was typically off by a factor of 2.6, either way. The ground state's own program gives the stresses. Our own scripts fit the elastic constants to them, and apply the published formulas.", "caveats": ["Our PAW files hold the 4f electrons of Tm in the core, as those of a trivalent ion, so its 4f moments and levels are left out unless a method treats that shell by name."]}, "structure": {"cell": {"a": 3.459, "c": 10.418}, "sites": [["Tm", "2a", 0, 0, 0], ["Ni", "4d", 0, 0.5, 0.25], ["B", "4e", 0, 0, 0.3576], ["C", "2b", 0, 0, 0.5]], "relaxed_in": "revTPSS", "starting_structure": "a calculated one from the Materials Project"}, "values": {"longitudinal_sound_speed_of_a_polycrystal_in_km/s": 6.07, "shear_sound_speed_of_a_polycrystal_in_km/s": 3.08, "Debye_mean_of_the_sound_speeds_in_km/s": 3.4, "highest_sound_speed_in_any_direction_in_km/s": 6.82, "lowest_sound_speed_in_any_direction_in_km/s": 2.71, "acoustic_impedance_of_a_polycrystal_in_MRayl": 51.8, "Debye_temperature_from_the_elastic_constants_in_K": 464, "least_lattice_thermal_conductivity_at_300_K_by_Cahill's_model_in_W/(m_K)": 1.2, "lattice_thermal_conductivity_at_300_K_by_Slack's_formula_in_W/(m_K)": null}, "notes_on_the_results": {"notes": ["Sound, from the elastic constants by VASP's revTPSS: in a polycrystal 6.07 km/s lengthwise and 3.08 in shear, from a bulk modulus of 206 GPa, a shear modulus of 81.0 GPa and a density of 8.53 g/cm³. Its acoustic impedance is 51.8 MRayl.", "The three waves' speeds in km/s are 5.95, 4.30 and 2.71 along a; 6.03, 2.71 and 2.71 along c. Over all directions they range from 2.71 to 6.82.", "Debye temperature: 464 K, from a mean speed of 3.40 km/s, which is over the single crystal's directions and weights the slowest waves most.", "Cahill's model gives 1.20 W/(m K) at 300 K for the conductivity that its lattice would have as a glass, which is roughly the least that it could have.", "In revTPSS it is a metal, whose electrons carry and scatter heat, so Slack's estimate is left out."]}, "run_times": {"this_calculation": ["The learned potential PET-OMat, finite-difference Hessian to precondition DFT's relaxation, 4 runs (6 atoms): 8 to 11 s each on 4 vCPUs (Intel Xeon), summing to 40 s.", "VASP, revTPSS relaxation in a fixed cell for the elastic constants, 4 runs (6 atoms, 20×20×20 k-mesh): from 15 min to 2.0 h (both of those: 3 steps) on 32 vCPUs, summing to 4.3 h.", "Together these used 138 vCPU-hours."]}}